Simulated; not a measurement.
{"material": "amorphous Ti₈₂La₁₈ oxide", "nominal_atomic_percent": {"La": 6.19, "O": 65.64, "Ti": 28.18}, "how_its_cells_were_made": "The learned potential PET-MAD-S 1.6 cooled 6 melts of about 99 atoms (starting temperature 2700 to 3200 K) at 60 to 71 K/ps, with its pressure corrected to DFT's, to 45% of their starting temperature, and then to 300 K in a few ps. VASP, in r²SCAN+rVV10 without spin, then relaxed each glass's atoms and volume at 0 K. Springs kept the hot anions from pairing. So fast a quench leaves more disorder than a real glass has, and the composition may really crystallise or unmix.", "cell": "Number 3 of 6. One cell's values scatter about the glass's.", "atoms_in_the_cell": {"La": 6, "O": 65, "Ti": 28}, "structure": {"method": "A learned potential's quench, last relaxed in r²SCAN+rVV10 by our DFT code.", "cubic_cell_side_angstrom": 10.583, "positions_angstrom": {"La": [[2.14, 9.39, 4.32], [5.38, 10.42, 6.73], [7.27, 10.1, 3.13], [3.93, 4.92, 6.3], [10.43, 5.08, 5.73], [9.37, 9.33, 6.49]], "O": [[9.01, 5.53, 8.14], [7.33, 1.36, 1.46], [2.15, 2.84, 6.35], [8.23, 7.9, 2.68], [3.47, 6.82, 4.67], [0.17, 8.09, 1.83], [4.57, 1.98, 7.99], [2.89, 4.13, 8.47], [2.4, 3.03, 0.37], [0.97, 6.88, 4.1], [6.83, 8.38, 5.15], [10.13, 3.17, 7.3], [2.25, 4.44, 4.52], [3.56, 5.47, 0.12], [6.61, 1.35, 9.74], [7.29, 5.48, 1.88], [7.62, 3.96, 9.54], [3.5, 1.23, 4.81], [0.86, 0.64, 5.66], [0.15, 4.7, 9.92], [3.68, 8.23, 0.04], [7.01, 7.06, 7.71], [3.29, 6.87, 8.05], [9.5, 5.54, 3.47], [6.18, 1.06, 4.75], [7.1, 2.37, 7.16], [8.59, 6.77, 10.33], [7.86, 4.73, 5.8], [5.39, 9.79, 9.15], [9.4, 0.59, 2.56], [10.17, 9.28, 4.18], [1.72, 1.57, 8.77], [2.39, 9.9, 1.83], [3.13, 9.55, 7.91], [4.85, 3.15, 10.34], [5.98, 6.56, 10.49], [3.07, 2.63, 2.73], [5.32, 3.44, 4.96], [2.72, 7.34, 2.09], [10.3, 8.28, 8.49], [3.75, 0.88, 0.02], [5.39, 3.02, 2.11], [7.06, 9.05, 0.58], [1.23, 8.52, 6.35], [5.51, 7.71, 2.48], [7.56, 9.92, 7.91], [4.42, 9.21, 4.92], [0.09, 2.84, 4.51], [9.14, 7.12, 5.48], [10.29, 0.42, 7.93], [1.37, 1.0, 3.31], [5.05, 0.56, 2.35], [8.67, 0.65, 5.18], [1.5, 9.62, 9.91], [0.66, 1.35, 0.83], [9.73, 2.24, 9.82], [0.97, 6.15, 7.81], [4.15, 5.36, 2.48], [1.3, 7.02, 10.12], [5.75, 6.13, 5.29], [1.41, 4.82, 1.95], [9.54, 3.32, 1.56], [9.13, 10.54, 10.39], [5.73, 4.72, 8.13], [7.88, 3.0, 3.77]], "Ti": [[2.38, 5.95, 3.41], [4.86, 1.86, 3.77], [7.43, 7.25, 1.1], [0.22, 0.39, 9.62], [6.98, 5.79, 9.04], [7.39, 6.62, 5.98], [2.0, 2.48, 4.48], [7.23, 10.15, 9.64], [4.39, 6.88, 1.14], [2.46, 5.78, 9.16], [8.42, 4.39, 2.68], [1.7, 8.19, 7.95], [10.14, 6.64, 9.2], [3.3, 2.49, 9.21], [2.26, 1.1, 1.65], [3.69, 9.78, 9.65], [5.56, 1.63, 0.87], [9.09, 1.48, 1.01], [7.06, 3.09, 5.38], [5.19, 7.65, 4.35], [0.68, 3.72, 0.83], [6.21, 2.9, 8.62], [0.83, 1.81, 7.1], [1.64, 8.35, 0.91], [3.85, 3.94, 1.38], [9.88, 7.61, 3.49], [10.09, 1.07, 4.23], [9.39, 3.75, 8.89]]}}, "density": {"method": "The volume that VASP's r²SCAN+rVV10 gave after the learned potential's quench.", "known_error": "It was 4% from the measured density (root mean square) in 45 oxide glasses and dense films.", "g_per_cm3": 4.5}, "thermal_conductivity": {"method": "Calculated by the harmonic theory of Allen and Feldman, in r²SCAN+rVV10 without spin, by our plane-wave PAW DFT code. That relaxed the cell's atoms again at its volume, to 0.003 eV/Å, and found its force constants by perturbation theory, at 500 eV and Γ. They were interpolated to 4×4×4 wavevectors, with the long-ranged forces of the Born charges. A mode's diffusivity sums its couplings to the others by the heat flux, and we gave that sum's delta function a Gaussian's standard deviation of 1.2 meV, which is four spacings of the lower half of the modes. The modes have Bose–Einstein statistics, and the structure is frozen at every temperature. Anharmonicity, the long free paths of sound waves, any electrons' heat and a film's interfaces are left out.", "known_error": "It usually reads low, and it failed its check on films. For about 55 bulk oxide glasses at room temperature, it gave a median 0.8 of the measured value, and 0.65 to 1.1 for eight in ten. About a quarter of those were measured as diffusivities, which we multiplied by our own heat capacities. For 19 oxide and nitride films the median was 0.8 too, but that range was 0.5 to 1.6, and it predicted the changes between one laboratory's films no better than assuming none. In–Zn and In–Ga–Zn oxides read 0.45 to 0.75, and no oxide of Hf or Zr could be checked. Other temperatures are nearly unchecked, and the cold values can be much lower still, as Si₃N₄'s was at 100 K.", "at_300_k_w_per_m_k": 1.0, "along_x_y_and_z_at_300_k_w_per_m_k": [1.08, 1.0, 0.922], "by_temperature_w_per_m_k": {"100 K": 0.454, "150 K": 0.66, "200 K": 0.812, "250 K": 0.922, "300 K": 1.0, "400 K": 1.1, "500 K": 1.16, "600 K": 1.19}}, "dielectric_response": {"method": "Perturbation theory in r²SCAN+rVV10 by our DFT code, on a shifted 2×2×2 mesh, with the ions' part from the harmonic modes at Γ. One soft mode can dominate that part in a cell.", "known_error": "These weren't themselves checked against measurements. In 356 oxide cells both constants were a median 2% above those of a method in VASP, whose static constant erred by about 25% against measured oxides. That one was 1.6 to 1.8 times too high for five of nine films with much La or Zr, and only 0.4 to 0.6 of the four highest measured constants, those of Nb₂O₅, SrTa₂O₆, LaLuO₃ and a bismuth borate.", "electronic_dielectric_constant": 5.24, "static_dielectric_constant": 29.7, "mean_born_charges_e": {"La": 4.65, "O": -2.6, "Ti": 5.05}}, "run_times": ["r²SCAN+rVV10 relaxation, perturbation theory with a field and Allen–Feldman sums in our DFT code (99 atoms): 562 s on 16 vCPUs (AMD EPYC)."]}